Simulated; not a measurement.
{"formula": "K2HfI2Br4", "space_group": "I4/mmm", "property": "band gap", "method": {"name": "HSE06, without phonons or spin–orbit coupling, but for the values that name the coupling", "program": "dft", "known_error": "In our tests on 150 semiconductors to which it gave 1 to 4 eV, HSE06 missed the measured gap by 0.3 eV on average, and was up to about 1 eV too narrow in ionic ones."}, "notes": ["The change that spin–orbit coupling makes to the gap is from HSE06 made self-consistent with it.", "In our tests on 16 gaps under 4 eV, HSE06 with the coupling was 0.2 eV narrower than measured on average, and it can be 1 eV narrower in an ionic crystal."], "values": {"band_gap_eV": 3.67, "gap_type": "direct", "valence_top_at": "Γ", "conduction_bottom_at": "Γ", "least_direct_gap_eV": 3.67, "band_gap_with_spin_orbit_eV": 3.38, "least_direct_gap_with_spin_orbit_eV": 3.38}, "structure": {"cell": {"a": 7.452, "c": 11.371}, "sites": [["K", "4d", 0, 0.5, 0.25], ["Hf", "2a", 0, 0, 0], ["I", "4e", 0, 0, 0.252], ["Br", "8h", 0.2456, 0.2456, 0]], "relaxed_in": "r²SCAN+rVV10", "starting_structure": "a calculated one from the Alexandria database"}, "ground_state": {"method": "r²SCAN+rVV10", "program": "dft", "energy_above_hull_meV_per_atom": 26, "band_gap_eV": 2.99, "band_gap_with_spin_orbit_eV": 2.71, "magnetic_order": "none"}, "run_times": {"this_property": ["HSE06 single point with band energies (9 atoms, 3×3×3 k-mesh, bands at 4 k-points): 19 s on 16 vCPUs (Intel Xeon).", "HSE06 single point (9 atoms, 16 k-points): 8 s on 16 vCPUs (Intel Xeon).", "HSE06+SOC single point (9 atoms, 16 k-points): 46 s on 16 vCPUs (Intel Xeon).", "Together these used 19 vCPU-minutes."]}}